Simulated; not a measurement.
{"formula": "C14H14B2N2O12Pt", "space_group": "P-1", "property": "Bader charges", "method": {"name": "r²SCAN+rVV10, with Bader's analysis of the density", "program": "our DFT code", "known_error": "In our tests on over 100 crystals, our DFT code's and VASP's mean charges of an element differed by 0.01 e in the median, and by about 0.3 e at most, in perchlorates, where our DFT code's match a calculation with all the electrons."}, "notes": ["Sites are numbered by element in the order of the structure's list, and are given only where an element's atoms differ by 0.05 e or more.", "A Bader charge is not an oxidation state: in a salt it's usually smaller, and in an alloy it also counts how the atoms share the space.", "Our own script averages the atoms' charges, and gives any maximum of the density on a bond between two like atoms of a non-metal or metalloid to those atoms.", "The values leave out spin–orbit coupling.", "The remaining notes are on the crystal's structure and ground state.", "With spin–orbit coupling a gap in r²SCAN+rVV10 is usually too narrow, so it needn't be nearer the real one than the gap without."], "caution": "The crystal's structure or ground state is in some doubt; see the notes after the results.", "values": {"mean_charges_e": {"N": -1.38, "H": 0.34, "Pt": 0.94, "B": 2.32, "C": 0.55, "O": -1.27}, "charges_of_unlike_sites_e": {"H1": 0.61, "H2": 0.19, "H3": 0.54, "H4": 0.17, "H5": 0.65, "H6": 0.11, "H7": 0.12, "C1": -0.53, "C2": 0.47, "C3": 0.46, "C4": -0.03, "C5": 0.02, "C6": 1.71, "C7": 1.74, "O1": -1.15, "O2": -1.42, "O3": -1.46, "O4": -1.13, "O5": -1.24, "O6": -1.25}, "mean_basin_volumes_Å3": {"N": 13.1, "H": 4.0, "Pt": 19.9, "B": 1.9, "C": 8.7, "O": 16.4}}, "structure": {"cell": {"a": 3.543, "b": 10.005, "c": 12.564, "alpha": 103.26, "beta": 96.93, "gamma": 96.8}, "sites": [["N", "2i", 0.0426, 0.4164, 0.7624], ["H", "2i", 0.0961, 0.8843, 0.6889], ["H", "2i", 0.1238, 0.6501, 0.1033], ["H", "2i", 0.1593, 0.5125, 0.8145], ["H", "2i", 0.1985, 0.4776, 0.6259], ["H", "2i", 0.2754, 0.3342, 0.3614], ["H", "2i", 0.3426, 0.9439, 0.4202], ["H", "2i", 0.3821, 0.8901, 0.219], ["Pt", "1a", 0, 0, 0], ["B", "2i", 0.009, 0.7578, 0.5409], ["C", "2i", 0.07, 0.7377, 0.4163], ["C", "2i", 0.0672, 0.3918, 0.6542], ["C", "2i", 0.1149, 0.681, 0.1914], ["C", "2i", 0.2342, 0.8403, 0.3695], ["C", "2i", 0.2575, 0.8121, 0.257], ["C", "2i", 0.3257, 0.2393, 0.1601], ["C", "2i", 0.4418, 0.2608, 0.0508], ["O", "2i", 0.103, 0.1254, 0.1548], ["O", "2i", 0.1639, 0.8803, 0.6158], ["O", "2i", 0.2113, 0.3491, 0.4371], ["O", "2i", 0.2833, 0.1669, 0.9638], ["O", "2i", 0.3303, 0.6356, 0.948], ["O", "2i", 0.442, 0.3311, 0.2454]], "relaxed_in": "r²SCAN+rVV10", "starting_structure": "a measured one from the Crystallography Open Database"}, "ground_state": {"method": "r²SCAN+rVV10", "program": "our DFT code", "energy_above_hull_meV_per_atom": 230, "magnetic_order": "none"}, "notes_on_the_results": {"notes": ["The remaining notes are on the crystal's structure and ground state.", "In our tests on crystals of molecules, so narrow a gap in r²SCAN+rVV10 was typically 25 to 40% narrower than HSE06's."]}, "run_times": {"this_property": ["Our DFT code, r²SCAN+rVV10 single point with Bader charges (45 atoms, 112 k-points): 33 s on 16 vCPUs (AMD EPYC)."]}}